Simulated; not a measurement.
{"formula": "Zr3RuS6", "space_group": "R-3", "property": "optical response and colour of a metal", "method": {"name": "r²SCAN", "program": "dft", "known_error": "In our tests on 21 metals, its reflectance near 633 nm missed the measured one by 4 percentage points in the median, but by 19 to 28 in copper, TiN and AuAl₂, and in an earlier test by 38 in VN."}, "notes": ["The spectrum is that of independent particles, without local fields or spin–orbit coupling. The free electrons' damping isn't calculated, but taken as 0.1 eV. The transitions between bands are smeared by 0.1 eV, and their lifetimes, which would smooth peaks and dips, are left out.", "A reflectance is a flat surface's at normal incidence, and the colour is that of its mirror reflection in daylight. They and ε are means over polarisations. The film is free-standing and has that mean ε, and the sunlight is AM1.5G. The sphere is far smaller than the wavelength, and a value for a range is a mean over photon energy.", "The lowest plasmon is taken as the first energy at which ε₁ rises through zero with an ε₂ under 2, or under 5 if that zero is sharp. The strongest peak of energy loss can lie far higher. Over 8 eV ε₁ often grazes zero, so the plasmon can be many eV wide, and another zero could have counted. Its energy hasn't been tested against measurement."], "values": {"unscreened_plasma_energy_of_free_electrons_eV": 2.5, "least_unscreened_plasma_energy_over_polarisations_eV": 1.9, "polarisation_of_plasmon_and_onset": "across c", "lowest_plasmon_eV": 20.32, "interband_onset_eV": null, "reflectance_percent": {"450 nm": 30, "550 nm": 29, "633 nm": 30, "650 nm": 31}, "permittivity_at_633_nm": {"ε1": 4.3, "ε2": 7.2}, "interband_ε2": {"0.5 eV": 33, "0.75 eV": 22, "1 eV": 17, "1.25 eV": 12, "1.5 eV": 10, "2 eV": 7.0, "3 eV": 7.6, "5 eV": 9.2}, "colour_CIELAB": {"L*": 61, "a*": 1, "b*": -1, "C*": 2}, "sunlight_absorbed_by_an_opaque_piece_percent": 61, "daylight_through_a_10_nm_film_percent": 51, "width_of_hyperbolic_range_eV": 0.0, "absorption_of_a_small_sphere_in_water_um2_per_um3": {"400 to 700 nm": 15, "700 to 1350 nm": 11}, "mean_interband_ε2_from_800_to_2500_nm": 17}, "structure": {"cell": {"a": 6.221, "c": 17.427}, "sites": [["Zr", "3a", 0, 0, 0], ["Zr", "6c", 0, 0, 0.3264], ["Ru", "3b", 0, 0, 0.5], ["S", "18f", 0.0058, 0.3249, 0.5786]], "relaxed_in": "r²SCAN", "starting_structure": "a calculated one from the Alexandria database"}, "ground_state": {"method": "r²SCAN", "program": "dft", "energy_above_hull_meV_per_atom": 67, "magnetic_order": "none"}, "notes_on_the_results": {"notes": ["The free electrons' plasma energy is 2.50 eV (2.7 across c and 1.9 along c). The plasmon is given for light polarised across c, where the crystal conducts best. That polarisation's ε₁ first rises through zero at 0.93 eV, but with an ε₂ of 15 that is too damped to count as a plasmon. The lowest zero that is sharp, or has little loss, is the plasmon at 20.32 eV.", "Up to 8 eV, the mean ε₂ of the transitions between bands has local peaks of 9.5 at 5.1 eV and 9.0 at 6.4 eV. For light polarised across c, the ε₂ of the transitions between bands is already over 1 at 0.3 eV, the lowest energy that is looked at, so no onset is given. A clear window, in which it stays under 1 just above the plasmon, is looked for only where the plasmon lies under 5 eV.", "Between 0.5 and 5 eV, a small sphere of it in water absorbs with its most prominent peak at 4.31 eV, where its cross-section for each volume is 30 μm² per μm³ and ε is 4.0 + 6.2i for the polarisation that absorbs most. The sphere's plasmon needs ε₁ near −3.5 and a small ε₂.", "From 0.93 eV to 1.45 eV, ε₁ is negative for one polarisation and positive for another, and that is the widest of several such stretches. But to count as hyperbolic it has to be larger in size than ε₂ in both, and no such range is 0.05 eV wide. Within that stretch it comes nearest at 1.28 eV, where ε is 1.2 + 12i across c and −1.4 + 13i along c."]}, "run_times": {"this_property": ["r²SCAN single point with independent-particle optics (10 atoms, 7×7×7 k-mesh, 122 bands, k·p interpolation between the k-points): 42 s on 4 vCPUs (AMD EPYC)."]}}